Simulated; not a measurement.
{"formula": "Nb3TeI7", "space_group": "P3m1", "property": "refractive index and optical absorption", "method": {"name": "r²SCAN+rVV10 by independent particles, moved to HSE06's gap, without excitons, local fields, phonons or spin–orbit coupling", "program": "dft", "known_error": "In our tests on 54 crystals with direct gaps over 1.2 eV, it missed the refractive index measured below the gap by 3% on average, while Abbe numbers were about a quarter too high, and absorption near the edge was often only half the measured."}, "notes": ["Local fields would lower the index and the absorption most for light polarised perpendicular to its layers. In our tests on four layered semiconductors, that index less the one within the layers was 0.2 to 0.6 too high, so a large birefringence may be half the real one, and a small one many times too small or of the wrong sign. If p, d or f levels of Te and I form a band edge, spin–orbit coupling mixes them, which can brighten a weak or forbidden transition, though not one that parity forbids.", "The onsets share the error of HSE06's gap. We have no test on such crystals, and in our tests on other compounds of early transition metals HSE06 was usually wider than the measured gap, mostly an edge of absorption, by 0.4 to 1.0 eV."], "caution": "Some of these results are doubtful; see the notes after them.", "structure": {"cell": {"a": 7.67, "c": 6.949}, "sites": [["Nb", "3d", 0.132, 0.868, 0], ["Te", "1a", 0, 0, 0.2971], ["I", "1b", "1/3", "2/3", 0.7865], ["I", "3d", 0.5012, 0.4988, 0.2229], ["I", "3d", 0.8309, 0.1691, 0.7363]], "relaxed_in": "r²SCAN+rVV10", "starting_structure": "a calculated one from the Materials Project"}, "values": {"refractive_index_at_long_wavelengths": 2.97, "electronic_permittivity": 8.84, "refractive_index_at_589_nm": 3.25, "refractive_index_at_589_nm_by_polarisation": {"across c": 3.53, "along c": 2.73}, "birefringence_at_long_wavelengths": 0.214, "birefringence_at_589_nm": 0.803, "abbe_number": null, "onset_of_direct_absorption_at_1_per_μm_eV": 1.27, "onset_above_band_gap_eV": 0.1, "onset_of_direct_absorption_at_10_per_μm_eV": 1.74, "direct_absorption_at_589_nm_per_μm": 17, "efficiency_of_an_ideal_solar_cell_0.5_μm_thick_by_direct_absorption_percent": 30.5}, "ground_state": {"method": "r²SCAN+rVV10", "program": "dft", "energy_above_hull_meV_per_atom": 0, "magnetic_order": "none"}, "notes_on_the_results": {"notes": ["Every transition is moved up by 0.55 eV, which makes the least direct gap 1.17 eV, as in HSE06. That is also its band gap.", "The transition across r²SCAN+rVV10's least direct gap, at Γ, is weak: its Kane energy 2|p|²/m is 0.06 eV, as a mean over polarisations (0.09 across c and 0.00 along c). That is summed over the 2 transitions within about 0.03 eV of the lowest. The first transition at that point whose mean Kane energy is 1 eV or more lies 1.50 eV higher.", "The polarisations' onsets lie close together: their spread, from where one reaches 1 per μm to where all do, is 0.05 eV.", "Up to 8 eV, the mean ε₂, smoothed, has peaks of 5.0 at 2.1 eV, 9.2 at 3.3 eV and 8.1 at 5.6 eV.", "Light of 589 nm lies above the direct gap, so the index there is the real part of a complex one, which we haven't tested and which can change fast with the wavelength. The mean index doesn't rise from 656 nm to 486, where it is 3.61 and 3.13, so it has no Abbe number.", "Sunlight (AM1.5G) offers 41.5 mA/cm² above the band gap of 1.17 eV, of which a film 500 nm thick on a mirror, with no reflection at its front, absorbs 38.0. With only the radiative loss of a perfect absorber with that gap, a film's efficiency would be 30.5%.", "Spin–orbit coupling, which is left out, narrows the least direct gap by 0.09 eV, and may move the onsets by as much.", "The remaining notes are on the crystal's structure and ground state.", "At its size, the gap in r²SCAN+rVV10 is typically 20 to 40% too narrow, by our tests, and can be under half the real one."]}, "run_times": {"this_property": ["HSE06 single point (11 atoms, 48 k-points): 29 s on 16 vCPUs (AMD EPYC).", "r²SCAN+rVV10 single point with independent-particle optics, 2 runs (11 atoms, 5×5×5 k-mesh): 52 s (1 k-point for the optics, 34 empty bands) and 12 min (77 empty bands) on 4 vCPUs (AMD EPYC).", "Together these used 60 vCPU-minutes."]}}